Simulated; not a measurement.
{"formula": "K2Zr(BO3)2", "space_group": "R-3m", "property": "point defect", "of": {"defect": "K vacancy"}, "method": {"name": "DD-RSH-CAM supercell at one k-point, with the atoms held where r²SCAN left them after a search in PBEsol, and corrected for its size", "program": "VASP 6.6.1, with our DFT code for the band gap and the permittivities, and pydefect 0.10.1 for the correction"}, "notes": ["Charges from +1 to −1 were calculated, in a supercell of 66 atoms whose images lie 10.0 Å apart. There, at one mean-value k-point, away from Γ, VASP relaxed six defect structures with PBEsol, and then, with r²SCAN, the best at each charge that the defect held. A relaxation stops, often at its first step in the second functional, once it is predicted to gain under 4 meV more in the first or 8 meV in the second, and that gain is counted. One that runs out of steps may have up to 50 meV left. The size correction (after Kumagai and Oba) uses a static permittivity of 7.7 to 9.7 by axis.", "The remaining notes are on the crystal's structure and ground state.", "The gap in r²SCAN is typically 20 to 30% too narrow, by our tests."], "caution": "Some of these results are doubtful; see the notes after them.", "values": {"host_band_gap_eV": 7.6, "stable_charges": [0, -1], "further_charges_may_be_stable": true, "transition_levels": [{"charges": "0/-1", "above_valence_band_eV": 1.64, "below_conduction_band_eV": 5.96}]}, "structure": {"cell": {"a": 5.297, "c": 17.456}, "sites": [["K", "6c", 0, 0, 0.21], ["Zr", "3a", 0, 0, 0], ["B", "6c", 0, 0, 0.404], ["O", "18h", 0.15, 0.85, 0.5955]], "relaxed_in": "r²SCAN", "starting_structure": "a measured one from the Crystallography Open Database"}, "ground_state": {"method": "r²SCAN", "program": "our DFT code", "energy_above_hull_meV_per_atom": 0, "magnetic_order": "none"}, "notes_on_the_results": {"notes": ["VASP then ran DD-RSH-CAM on two of the defect's structures and on the perfect cell, with the atoms held. Those are the states that were stable in r²SCAN or might become so, and the hybrid hasn't tested any other charge. The valence-band top is the perfect cell's highest level, moved by r²SCAN's step from its k-point to the true top, and the gap of 7.6 eV is DD-RSH-CAM's by our DFT code. DD-RSH-CAM's share of exact exchange falls from 100% at short range to 33% at long range, which is the inverse of the crystal's electronic permittivity, and is half way between at 0.3 Å. Where a band edge is made of d levels whose shell isn't full, DD-RSH-CAM's gap can be far too wide: by 1 to 3 eV in the monoxides from MnO to NiO (Liu et al., 2020, J. Phys.: Condens. Matter 32, 015502). In our tests it is 0.7 eV too wide in TiO₂, whose shell is empty, and in LiCoO₂, whose cobalt has no moment, it is 6.5 eV where HSE06 gives 4.2.", "As the Fermi level rises through the gap, the defect's charge goes from 0 to −1. (0/−1) lies 1.64 eV above the valence-band top and 5.96 eV below the conduction-band bottom. No positive state was found to be stable in the gap (but no starting structure put a second hole into the first one's distortion).", "Counting from the valence-band top, the study from r²SCAN's energies, in HSE06's gap of 5.3 eV, has (0/−1) at 0.89 eV. That puts (0/−1) 4.41 eV below HSE06's conduction-band bottom. That study's energy at a charge of 0 isn't plain r²SCAN's, whose self-interaction tends to spread a carrier. The trapped hole's energy is taken from its orbital, as calculated in the same structure without that carrier.", "At a charge of −1, its 9 nearest O (at first 2.80 to 2.95 Å away) move about 0.1 Å outwards, its 4 nearest B (at first 3.19 to 3.39 Å away) move by under 0.05 Å on average, and its 3 nearest K (at first 3.41 Å away) move about 0.2 Å inwards. At a charge of 0, with one unpaired electron and 72% of the atoms' spin on one O, its 9 nearest O (at first 2.80 to 2.95 Å away) move by up to 0.2 Å outwards, its 4 nearest B (at first 3.19 to 3.39 Å away) move by under 0.05 Å on average, and its 3 nearest K (at first 3.41 Å away) move about 0.2 Å inwards.", "At a charge of 0, DD-RSH-CAM leaves a force of 2.8 eV/Å, net of any in the perfect cell, on an atom, so that state might gain up to some tenths of an eV by relaxing. With self-interaction taken out, the study in r²SCAN traps a hole 0.89 eV from the valence-band top, at a charge of 0. Methods can differ by half an eV or more on such a carrier, even on one structure."], "on_the_method": {"known_error": "This sort of defect wasn't checked systematically, but donors' levels deeper than 0.1 eV were 0.4 eV from measured ones on average, and anion vacancies' 0.2 eV."}}, "run_times": {"this_property": ["Our DFT code, r²SCAN DFPT permittivity and Born charges with their ground state (11 atoms, 108 k-points, further k-points of its own for the field's response): 9 s on 16 vCPUs (AMD EPYC).", "Our DFT code, RPA@r²SCAN dielectric matrix at one q-point with its ground state (11 atoms, 4 k-points, 1,269 empty bands, 150 eV screening cutoff): 6 s on 16 vCPUs (AMD EPYC).", "Our DFT code, DD-RSH-CAM single point (11 atoms, 50 k-points): 17 s on 16 vCPUs (Intel Xeon).", "Our DFT code, DD-RSH-CAM's screened stand-in single point with band energies (11 atoms, 50 k-points, bands at 1 k-point): 13 s on 16 vCPUs (AMD EPYC).", "Our DFT code, r²SCAN single point (11 atoms, 108 k-points): 6 s on 4 vCPUs (Intel Xeon).", "Our DFT code, HSE06 single point with band energies (11 atoms, 50 k-points, bands at 1 k-point): 9 s on 16 vCPUs (AMD EPYC).", "Our DFT code, r²SCAN single point with band energies (11 atoms, 196 k-points, bands at 4 k-points): 6 s on 4 vCPUs (Intel Xeon).", "Our DFT code, r²SCAN DFPT Γ-point phonons, permittivity and Born charges with their ground state (11 atoms, 108 k-points, further k-points of its own for the field's response): 14 s on 16 vCPUs (Intel Xeon).", "pydefect, finite-size charge corrections, 14 runs: 2 to 4 s each on 4 vCPUs (AMD EPYC), summing to 39 s.", "Its runs, timed or not, include those on the perfect crystal, and the semilocal search for the defect's structures."]}}